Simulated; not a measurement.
{"formula": "ZnInTiF6", "space_group": "C2/c", "property": "lattice thermal conductivity", "of": {"temperature_K": 300}, "method": {"name": "harmonic phonons by finite displacements in r²SCAN+U", "program": "Our DFT code for the forces and phonopy 4.13 for the interpolation, with our own scripts for the force constants and sums", "known_error": "In our tests of r²SCAN, 11 of 136 crystals with a measured structure had an imaginary mode, and in 7 crystals whose lowest mode was at 20i to 73i cm⁻¹, VASP's lay within 9 cm⁻¹ of it."}, "notes": ["Wavevectors q are in the reciprocal axes of the conventional cell. After ≡ comes the shortest equivalent one.", "The remaining notes are on the crystal's structure and ground state.", "In our tests on five chlorides and bromides, the gap in r²SCAN with a U was up to 1.5 eV too narrow. We have tested no fluoride, whose gap may be several eV too narrow.", "r²SCAN+U can choose the wrong magnetic order, or give one to a crystal that really has none.", "A U can give moments to a compound with one d electron that really has none, as it does the metal SrVO₃, and VO₂, whose ions really pair.", "With a U, an order of the d orbitals can distort a crystal far more than it really does."], "caution": "Some of these results are doubtful; see the notes after them.", "values": {"conductivity_W_per_m_K": null}, "structure": {"cell": {"a": 5.43, "b": 9.421, "c": 11.662, "beta": 90.11}, "sites": [["Zn", "4e", 0, 0.3299, 0.25], ["In", "4a", 0, 0, 0], ["Ti", "4e", 0, 0.6647, 0.25], ["F", "8f", 0.1206, 0.4985, 0.6591], ["F", "8f", 0.1806, 0.1927, 0.6584], ["F", "8f", 0.1924, 0.1884, 0.156]], "relaxed_in": "r²SCAN+U (U = 1.4 eV on Ti)", "starting_structure": "a calculated one from the Alexandria database"}, "ground_state": {"method": "r²SCAN+U", "program": "our DFT code", "energy_above_hull_meV_per_atom": 56, "magnetic_order": "ferromagnetic", "kind_of_order_is_decided_in_this_method": false}, "notes_on_the_results": {"notes": ["No conductivity was calculated, since the Boltzmann equation needs every phonon to be real.", "There are imaginary modes at 6 of the 6 wavevectors that were calculated. The lowest calculated mode is 95i cm⁻¹ at the zone-boundary point q = (1, 0, 0) ≡ (0, 1, 0). It has 49% of its kinetic energy on F, 28% on Zn and 23% on In. F moves furthest. So the crystal would distort at 0 K, unless zero-point motion prevents it. Heat can make such a structure stable, which harmonic phonons can't show.", "Its d or f orbitals are ordered, and how its modes split depends on which of their states the search found.", "The remaining notes are on the crystal's structure and ground state.", "The crystal's relaxation began in space group P-31c with 18 atoms in the primitive cell, and didn't keep that symmetry.", "The magnetic order is undecided, since the lowest states are too close to rank with confidence."]}, "run_times": {"this_property": ["Our DFT code, r²SCAN+U single point, 134 runs (spin-polarised): from 21 s (18 atoms, 96 k-points) to 4.1 min (36 atoms, 48 k-points) on 16 vCPUs, summing to 5.3 h.", "Our DFT code, PBEsol+U single point, 4 runs (18 atoms, spin-polarised): from 11 s (16 k-points, light settings) to 23 s (30 k-points) on 4 vCPUs, summing to 70 s.", "Our DFT code, PBEsol+U search for the lowest filling of the orbitals, 2 runs (18 atoms, 12 k-points, spin-polarised, light settings): 22 s to 3.2 min each on 4 vCPUs (Intel Xeon).", "Our DFT code, PBEsol+U relaxation, 2 runs (18 atoms, spin-polarised): 16 s (147 k-points, 2 steps) and 26 s (30 k-points, 9 steps) on 16 vCPUs.", "Our DFT code, PBEsol+U single point with band energies, 2 runs (18 atoms, 147 k-points, spin-polarised): 11 s (bands at 80 k-points) and 12 s (bands at 13 k-points) on 16 vCPUs.", "Our DFT code, PBEsol+U DFPT permittivity and Born charges with their ground state (18 atoms, 32 k-points, 128-point k-mesh for the field's response in a reduced basis, spin-polarised): 3.3 min on 16 vCPUs (Intel Xeon).", "phonopy, phonon spectrum and thermal properties from given force constants (18 atoms): 6 s on 4 vCPUs (AMD EPYC).", "phonopy, phonon density of states from given force constants (18 atoms): 3 s on 4 vCPUs (AMD EPYC).", "Together these used 86 vCPU-hours."]}}